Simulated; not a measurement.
{"formula": "LuNbO4", "space_group": "C2/m", "property": "infrared spectrum", "method": {"name": "r²SCAN, from the harmonic vibrations at Γ and the Born charges", "program": "dft", "known_error": "In our tests of r²SCAN on 200 measured infrared and Raman lines of 41 crystals, half of the frequencies were within 1.6% and nine in ten within 7%, soft ones worst, but no intensity was compared with a measurement."}, "notes": ["By symmetry, the optical modes are 12Ag + 6Bg, seen in Raman spectra alone; and 5Au + 10Bu, seen in infrared spectra alone.", "Only a few kinds of bond are examined in naming a mode's motion, so it may also stretch others.", "The lines are at their harmonic, transverse frequencies. Stability away from Γ wasn't calculated. Intensities are areas, averaged over directions and for a mole of the formula as it's written. A relative one has the largest as 100, and is null where symmetry forbids the line. Brackets give the direction of the field that is absorbed. Only the main shares of the kinetic energy are given.", "The remaining notes are on the crystal's structure and ground state.", "In a wide-gap oxide of Ti, V, Nb, Ta, Mo or W, the gap in r²SCAN is typically 0 to 15% below the measured edge of absorption, by our tests."], "structure": {"cell": {"a": 13.281, "b": 3.954, "c": 7.047, "beta": 106.57}, "sites": [["Lu", "4i", 0.1962, 0, 0.2915], ["Nb", "4i", 0.0987, 0, 0.7102], ["O", "4i", 0.0496, 0, 0.3675], ["O", "4i", 0.1332, 0, 0.9779], ["O", "4i", 0.243, 0, 0.6415], ["O", "4i", 0.3753, 0, 0.3069]], "relaxed_in": "r²SCAN", "starting_structure": "a calculated one from the Materials Project"}, "values": {"infrared_active_lines": 15, "strongest_line_cm-1": 421, "its_intensity_km_per_mol": 1848, "total_intensity_km_per_mol": 8044, "highest_polar_longitudinal_frequency_cm-1": 970, "lines": [{"frequency_cm-1": 34, "symmetry": "Bg", "relative_intensity": null, "raman_active": true, "kinetic_energy": "Nb 94%"}, {"frequency_cm-1": 68, "symmetry": "Au (∥ b)", "relative_intensity": 37, "raman_active": false, "kinetic_energy": "Nb 71%, Lu 24%"}, {"frequency_cm-1": 100, "symmetry": "Ag", "relative_intensity": null, "raman_active": true, "kinetic_energy": "Lu 73%, Nb 20%"}, {"frequency_cm-1": 108, "symmetry": "Ag", "relative_intensity": null, "raman_active": true, "kinetic_energy": "Lu 58%, Nb 30%"}, {"frequency_cm-1": 112, "symmetry": "Bg", "relative_intensity": null, "raman_active": true, "kinetic_energy": "Lu 87%"}, {"frequency_cm-1": 151, "symmetry": "Ag", "relative_intensity": null, "raman_active": true, "kinetic_energy": "O 63%, Lu 29%"}, {"frequency_cm-1": 154, "symmetry": "Bu (⊥ b)", "relative_intensity": 6, "raman_active": false, "kinetic_energy": "O 63%, Lu 23%"}, {"frequency_cm-1": 178, "symmetry": "Au (∥ b)", "relative_intensity": 43, "raman_active": false, "kinetic_energy": "O 83%, Lu 17%"}, {"frequency_cm-1": 183, "symmetry": "Bg", "relative_intensity": null, "raman_active": true, "kinetic_energy": "O 99%"}, {"frequency_cm-1": 188, "symmetry": "Bu (⊥ b)", "relative_intensity": 10, "raman_active": false, "kinetic_energy": "O 41%, Lu 39%, Nb 21%"}, {"frequency_cm-1": 213, "symmetry": "Bg", "relative_intensity": null, "raman_active": true, "kinetic_energy": "O 96%"}, {"frequency_cm-1": 226, "symmetry": "Ag", "relative_intensity": null, "raman_active": true, "kinetic_energy": "O 45%, Nb 41%"}, {"frequency_cm-1": 233, "symmetry": "Bu (⊥ b)", "relative_intensity": 12, "raman_active": false, "kinetic_energy": "O 57%, Lu 24%, Nb 19%"}, {"frequency_cm-1": 242, "symmetry": "Au (∥ b)", "relative_intensity": 4, "raman_active": false, "kinetic_energy": "O 99%"}, {"frequency_cm-1": 251, "symmetry": "Ag", "relative_intensity": null, "raman_active": true, "kinetic_energy": "O 55%, Nb 26%, Lu 18%"}, {"frequency_cm-1": 280, "symmetry": "Bu (⊥ b)", "relative_intensity": 5, "raman_active": false, "kinetic_energy": "O 77%, Nb 18%"}, {"frequency_cm-1": 318, "symmetry": "Ag", "relative_intensity": null, "raman_active": true, "kinetic_energy": "O 81%, Nb 16%"}, {"frequency_cm-1": 326, "symmetry": "Bu (⊥ b)", "relative_intensity": 9, "raman_active": false, "kinetic_energy": "O 98%"}, {"frequency_cm-1": 380, "symmetry": "Bu (⊥ b)", "relative_intensity": 41, "raman_active": false, "kinetic_energy": "O 73%, Nb 27%"}, {"frequency_cm-1": 382, "symmetry": "Ag", "relative_intensity": null, "raman_active": true, "kinetic_energy": "O 97%"}, {"frequency_cm-1": 411, "symmetry": "Bu (⊥ b)", "relative_intensity": 26, "raman_active": false, "kinetic_energy": "O 71%, Nb 28%"}, {"frequency_cm-1": 414, "symmetry": "Ag", "relative_intensity": null, "raman_active": true, "kinetic_energy": "O 69%, Nb 29%"}, {"frequency_cm-1": 421, "symmetry": "Au (∥ b)", "relative_intensity": 100, "raman_active": false, "kinetic_energy": "O 96%", "motion": "stretches Nb–O"}, {"frequency_cm-1": 427, "symmetry": "Bg", "relative_intensity": null, "raman_active": true, "kinetic_energy": "O 97%", "motion": "stretches Nb–O"}, {"frequency_cm-1": 457, "symmetry": "Ag", "relative_intensity": null, "raman_active": true, "kinetic_energy": "O 93%"}, {"frequency_cm-1": 479, "symmetry": "Bu (⊥ b)", "relative_intensity": 32, "raman_active": false, "kinetic_energy": "O 95%", "motion": "stretches Nb–O"}, {"frequency_cm-1": 498, "symmetry": "Ag", "relative_intensity": null, "raman_active": true, "kinetic_energy": "O 94%", "motion": "stretches Nb–O"}, {"frequency_cm-1": 593, "symmetry": "Au (∥ b)", "relative_intensity": 0, "raman_active": false, "kinetic_energy": "O 98%"}, {"frequency_cm-1": 625, "symmetry": "Bg", "relative_intensity": null, "raman_active": true, "kinetic_energy": "O 98%"}, {"frequency_cm-1": 717, "symmetry": "Ag", "relative_intensity": null, "raman_active": true, "kinetic_energy": "O 90%", "motion": "stretches Nb–O"}, {"frequency_cm-1": 741, "symmetry": "Bu (⊥ b)", "relative_intensity": 59, "raman_active": false, "kinetic_energy": "O 93%", "motion": "stretches Nb–O"}, {"frequency_cm-1": 859, "symmetry": "Bu (⊥ b)", "relative_intensity": 51, "raman_active": false, "kinetic_energy": "O 95%", "motion": "stretches Nb–O"}, {"frequency_cm-1": 859, "symmetry": "Ag", "relative_intensity": null, "raman_active": true, "kinetic_energy": "O 93%", "motion": "stretches Nb–O"}]}, "ground_state": {"method": "r²SCAN", "program": "dft", "energy_above_hull_meV_per_atom": 85, "magnetic_order": "none"}, "notes_on_the_results": {"notes": ["The Born charges, as means over directions and each element's atoms, are 3.97 for Lu, 6.17 for Nb and −2.53 for O. A line's dipole needn't follow from the mean Born charges, since their principal values run from 4.71 to 7.55 for Nb and from −5.81 to −0.86 for O.", "The remaining notes are on the crystal's structure and ground state.", "The crystal lies 85 meV per atom above another structure of this formula, one from the Materials Project in space group C2/c."]}, "run_times": {"this_property": ["r²SCAN DFPT Γ-point phonons, permittivity and Born charges with their ground state (12 atoms, 72 k-points, further k-points of its own for the field's response): 35 s on 16 vCPUs (AMD EPYC)."]}}